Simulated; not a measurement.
{"formula": "Li2Ti2NiPdGa2", "space_group": "P-4m2", "property": "spin–orbit splittings at the band edges", "method": {"name": "r²SCAN with spin–orbit coupling", "program": "dft", "known_error": "In our tests on 11 semiconductors with no atom heavier than tellurium, r²SCAN's split-off energies were typically 5% under the measured ones (in Carrier and Wei, arXiv:cond-mat/0403409), while its gaps are usually too narrow, and its spin splittings have had only one test against measurement (Sakano et al., arXiv:1205.3005)."}, "notes": ["The bands, and so the gap, were made self-consistent with spin–orbit coupling, with no atom moved.", "Coordinates of k are in the reciprocal axes of the conventional cell.", "The remaining notes are on the crystal's structure and ground state.", "In an intermetallic compound, boride, carbide or silicide of a transition metal, the gap in r²SCAN can be too wide as well as too narrow."], "values": {"r²SCAN_gap_without_the_coupling_eV": 0.63, "r²SCAN_gap_with_the_coupling_eV": 0.63, "valence_top_at": "near k = (0.31, 0, 0)", "conduction_bottom_at": "M", "valence_spin_splitting_meV": 6, "conduction_spin_splitting_meV": 0, "conduction_spin_splitting_coefficient_α_eV_Å": "under 0.05"}, "structure": {"cell": {"a": 4.21, "c": 6.022}, "sites": [["Li", "1a", 0, 0, 0], ["Li", "1c", 0.5, 0.5, 0.5], ["Ti", "2g", 0, 0.5, 0.2376], ["Ni", "1b", 0.5, 0.5, 0], ["Pd", "1d", 0, 0, 0.5], ["Ga", "2g", 0, 0.5, 0.7596]], "relaxed_in": "r²SCAN", "starting_structure": "a calculated one from the Open Quantum Materials Database"}, "ground_state": {"method": "r²SCAN", "program": "dft", "energy_above_hull_meV_per_atom": 5, "magnetic_order": "none"}, "notes_on_the_results": {"notes": ["Without the coupling, neither edge is a threefold level that lies clear of the other bands, so no split-off energy is given.", "Spins at the valence edge: the band's two branches lie 6.5 meV apart. The edge is a valley away from the k-points at which time reversal makes them meet, so it has no linear coefficient.", "Spins at the conduction edge: the band's two branches lie within 1 meV of each other. Near M they have no splitting that is linear in k, or one with a coefficient under 0.05 eV Å. The fit gives about 0.040, which is too small to be resolved here."]}, "run_times": {"this_property": ["r²SCAN+SOC single point with band energies (8 atoms, 150 k-points, with a search for the band edges over many further k-points): 20 s on 16 vCPUs (Intel Xeon)."]}}